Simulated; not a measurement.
{"formula": "MoN", "space_group": "P6_3mc", "property": "relaxed structure and ground state", "method": {"name": "r²SCAN", "program": "dft", "in_general": "The crystal is relaxed with density functional theory in a plane-wave PAW code, using r²SCAN, a meta-GGA functional, with spin. DFT starts from a learned potential's guess (PET-MAD or PET-OMat) where that lies near the starting structure, and from the starting structure too where the guess goes far. A few collinear magnetic orders are tried wherever a moment survives, and the relaxation keeps the starting symmetry unless such an order lowers it. All this is at 0 K, for perfectly ordered crystals, without zero-point energy, spin–orbit coupling, a Hubbard U or long-range dispersion forces."}, "values": {"volume_Å3_per_atom": 10.04, "density_g_per_cm3": 9.09, "formation_energy_eV_per_atom": -0.512, "cohesive_energy_eV_per_atom": 5.72, "band_gap_eV": 0.0, "magnetic_order": "none"}, "structure": {"cell": {"a": 5.737, "c": 5.638}, "sites": [["Mo", "2a", 0, 0, 0], ["Mo", "6c", 0.4858, 0.5142, 0.0066], ["N", "2b", "1/3", "2/3", 0.7313], ["N", "6c", 0.1665, 0.8335, 0.263]], "relaxed_in": "r²SCAN", "starting_structure": "a measured one from the Crystallography Open Database", "before_relaxation": {"space_group": "P6_3mc", "cell": {"a": 5.737, "c": 5.619}, "sites": [["Mo", "2a", 0, 0, 0], ["Mo", "6c", 0.4885, 0.5115, 0], ["N", "2b", "1/3", "2/3", 0.73], ["N", "6c", 0.1676, 0.8324, 0.2575]]}}, "measured": ["Measured at an unlisted temperature: a = 5.737 Å and c = 5.619 Å (Bull et al., Journal of Solid State Chemistry 177, 1488, 2004; COD 1532798). The relaxed volume is 0.3% larger. In the measured cell, the relaxed fractional coordinates put every atom within 0.03 Å of its measured place."], "notes_on_the_results": {"notes": ["Relaxed MoN: space group P6_3mc, 16 atoms in the primitive cell, 10.04 Å³ per atom, 9.09 g/cm³", "Neighbours: Mo1 has 6 N (3 at 2.13 and 3 at 2.22 Å) and 8 Mo (2 at 2.82 and 6 at 2.87 Å) [MoN₆ octahedron, angles 80 to 97°]. Mo2 has 6 N at 2.15 to 2.21 Å and 8 Mo at 2.62 to 3.11 Å [MoN₆ octahedron, angles 81 to 105°]. N1 has 6 Mo (3 at 2.17 and 3 at 2.20 Å). N2 has 6 Mo at 2.13 to 2.22 Å.", "Formation energy: −0.512 eV per atom, from bcc Mo (space group Im-3m) and N₂ molecules.", "Magnetism: no moments. No lower state came from starting with parallel spins.", "Band gap (r²SCAN): none, so it is a metal. The density of states at the Fermi level, averaged over about 0.1 eV, is 0.34 per eV per atom."]}, "run_times": {"this_calculation": ["r²SCAN single point, 4 runs (16 atoms): from 6 s (252 k-points, light settings) to 25 s (252 k-points, spin-polarised, light settings) on 4 vCPUs, summing to 58 s.", "r²SCAN relaxation (16 atoms, 7×7×7 k-mesh, 8 steps): 8 s on 16 vCPUs (AMD EPYC 9R45).", "r²SCAN relaxation (16 atoms, 9×9×9 k-mesh, 8 steps): 49 s on 4 vCPUs (Intel Xeon 6975P-C).", "r²SCAN single point with band energies (16 atoms, 7×7×7 k-mesh, bands at 133 k-points): 87 s on 4 vCPUs (Intel Xeon).", "Together these used 15 vCPU-minutes."]}}